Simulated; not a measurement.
{"formula": "KBeSbSe3", "space_group": "P2_1/m", "property": "spin–orbit splittings at the band edges", "method": {"name": "r²SCAN with spin–orbit coupling", "program": "dft", "known_error": "In our tests on 11 semiconductors with no atom heavier than tellurium, r²SCAN's split-off energies were typically 5% under the measured ones (in Carrier and Wei, arXiv:cond-mat/0403409), while its gaps are usually too narrow, and its spin splittings have had only one test against measurement (Sakano et al., arXiv:1205.3005)."}, "notes": ["The bands, and so the gap, were made self-consistent with spin–orbit coupling, with no atom moved.", "The crystal has an inversion, which with time reversal keeps every level twofold, so no band's spins are split.", "Coordinates of k are in the reciprocal axes of the conventional cell.", "The remaining notes are on the crystal's structure and ground state.", "The gap in r²SCAN+rVV10 is typically 20 to 30% too narrow, by our tests."], "values": {"r²SCAN_gap_without_the_coupling_eV": 1.71, "r²SCAN_gap_with_the_coupling_eV": 1.63, "valence_top_at": "near k = (0, 0.09, 0.5)", "conduction_bottom_at": "near k = (0.28, 0, −0.24)", "valence_spin_splitting_meV": 0, "valence_spin_splitting_coefficient_α_eV_Å": 0, "conduction_spin_splitting_meV": 0, "conduction_spin_splitting_coefficient_α_eV_Å": 0}, "structure": {"cell": {"a": 9.192, "b": 3.942, "c": 9.462, "beta": 102.59}, "sites": [["K", "2e", 0.2127, 0.25, 0.1624], ["Be", "2e", 0.5926, 0.25, 0.0791], ["Sb", "2e", 0.1484, 0.25, 0.651], ["Se", "2e", 0.4985, 0.25, 0.839], ["Se", "2e", 0.8444, 0.25, 0.1364], ["Se", "2e", 0.8593, 0.25, 0.5823]], "relaxed_in": "r²SCAN+rVV10", "starting_structure": "a calculated one from the Alexandria database"}, "ground_state": {"method": "r²SCAN+rVV10", "program": "dft", "energy_above_hull_meV_per_atom": 60, "magnetic_order": "none"}, "notes_on_the_results": {"notes": ["Without the coupling, neither edge is a threefold level that lies clear of the other bands, so no split-off energy is given."]}, "run_times": {"this_property": ["r²SCAN single point, 2 runs (12 atoms): 10 s (30 k-points) and 44 s (120 k-points) on 4 vCPUs (Intel Xeon).", "r²SCAN single point with band energies (12 atoms, 30 k-points, bands at 85 k-points): 17 s on 16 vCPUs (Intel Xeon).", "r²SCAN single point with band energies, 2 runs (12 atoms, 30 k-points): 17 s (bands at 15 k-points) and 49 s (bands at 30 k-points) on 4 vCPUs (Intel Xeon).", "r²SCAN+SOC single point with band energies (12 atoms, 30 k-points, with a search for the band edges over many further k-points): 50 s on 16 vCPUs (Intel Xeon).", "Together these used 26 vCPU-minutes."]}}